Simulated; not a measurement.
{"material": "ZrCo₂ on GaN(000-1)", "family": "contacts to nitride semiconductors", "design": {"semiconductor": "GaN", "face": "(000-1)", "contact": "ZrCo2"}, "name": "ZrCo₂ on GaN(000-1)", "semiconductor": "GaN", "semiconductor_face": "(000-1)", "contact": "ZrCo2", "contact_structure": "relaxed from COD 1532069", "contact_space_group": "Fd-3m", "spin": "collinear, started from parallel moments", "terminating_element": null, "segregated_element": null, "method": "Periodic cells of alternating semiconductor and contact, each with two interfaces and its own orientation of the contact, which takes the strain. The learned potential PET-MAD chose each cell's endings and arrangement. Our DFT code then relaxed all but the semiconductor's middle in r²SCAN (PAW, 480 eV). A barrier joins r²SCAN's Fermi level to the bulk's HSE06 band edges through the electrostatic potential in that middle, with spin–orbit coupling in the valence edge. It is the named face's, and the interface energy is the mean of that face's and the opposite one's. The interface energy is against the bulk semiconductor and the strained contact, whose strain energy is r²SCAN's, at the chemical potentials given, which are in the middle of any range that is left free, and against the pure element for any added atoms. What any stress in that crystal adds to their difference is taken out. The comparison with measurements doesn't test that strain energy. The interface energy with no reservoir has each cell at the potentials that favour it least, of those that the two crystals allow. A relaxation has settled once its forces are under 0.12 eV/Å and the next step promises under 0.03 eV, or once they are under 0.35 eV/Å and two steps have gained under 0.03 eV.", "check_against_measurements": {"summary": "This method failed its comparison with measurements on such contacts. Against published electron barriers of 13 contacts on GaN and AlN, it was 1.16 eV off (root mean square), though studies of n-type and p-type layers differ by more than that among themselves. Within one study, the difference between two contacts was 1.00 eV off, which is worse than the 0.42 eV of predicting none. AlGaN₂, BN, most compounds and interface energies are unchecked. That comparison came before the search was made to favour stoichiometric faces, and a rerun of most of its cases was still worse than predicting none. The calculated gaps of GaN and AlN are 3.15 and 5.61 eV, against a measured 3.43 (Liu et al., MRS Proceedings) and 6.02 (Physical Review B 82, 075208, 2010). So these values are this method's, and aren't known to be a real contact's.", "properties": {}}, "notes": ["on this polar face the barrier is rough, as the potential's slope in the semiconductor's middle is followed in a straight line to the face", "every interface is clean and at 0 K; the search lets the outer 3 to 4 Å of each crystal mix, which for a reactive metal can take up most or all of the contact, as that may be only 11 Å thick", "the search is short and can miss the lowest arrangement, and the barriers have no image lowering or band bending", "the k-mesh is shifted to leave out the zone's centre, so states at a band's very edge aren't sampled; a negative barrier means that the Fermi level lies in the band, and its size is rough", "VASP supplied the band edges' small steps from the k-mesh to the true extrema, and the spin–orbit shift", "in choosing the cells, any more or less N than a stoichiometric face has was priced at whichever end of the semiconductor's range of chemical potentials favours it least", "the search could add or remove outer atoms, so the element that meets the contact needn't be the one that usually ends this face"], "caution": "Some of these results are doubtful; see the notes after them.", "electron_barrier_eV": 0.45, "hole_barrier_eV": 2.7, "hse06_band_gap_eV": 3.15, "interface_energy_J_per_m2": 1.01, "interface_energy_with_no_reservoir_J_per_m2": 1.6, "values_are": "means over the cells", "cells_without_a_result": 0, "barrier_standard_error_eV": 0.27, "barrier_standard_error_is": "from the 0.27 eV by which such a contact's cells usually scatter", "chemical_potentials_against_the_elements_eV": {"Ga": -0.65, "N": -0.65, "Zr": -0.36, "Co": -0.18}, "cells": [{"contact_face": "(111)", "contact_strains_percent": [-0.8, -0.8], "area_angstrom2": 61.6, "formula": "Co39Ga56N60Zr25", "electron_barrier_eV": 0.45, "hole_barrier_eV": 2.7, "interface_energy_J_per_m2": 1.01, "rough_electron_barrier_at_the_opposite_face_eV": 0.55, "depth_of_the_deepest_atom_whose_bonding_differs_from_the_bulks_angstrom": 5.4, "k_mesh": [4, 4, 1], "largest_force_eV_per_angstrom": 0.077, "relaxation_settled": true, "thickest_mixed_layer_angstrom": 1.5, "contact_atoms": 64, "contact_atoms_over_3.6_angstrom_from_the_semiconductors": 40, "structure_from_the_learned_potential": {"lattice_angstrom": [[6.377, 5.523, 0.0], [-7.971, 2.761, 0.0], [-0.477, -1.937, 36.653]], "species": ["Co", "Co", "Co", "Co", "Co", "Co", "Co", "Co", "Co", "Zr", "Zr", "Zr", "Co", "Co", "Co", "Zr", "Zr", "N", "N", "Zr", "N", "N", "Zr", "Ga", "Zr", "N", "N", "N", "Ga", "Ga", "N", "N", "Ga", "N", "N", "Ga", "Ga", "Ga", "Ga", "Ga", "Ga", "Ga", "Ga", "Ga", "Ga", "N", "N", "N", "N", "N", "N", "N", "Ga", "Ga", "Ga", "Ga", "Ga", "Ga", "Ga", "N", "N", "N", "N", "N", "N", "N", "Ga", "Ga", "Ga", "Ga", "Ga", "Ga", "Ga", "N", "N", "N", "N", "N", "N", "N", "Ga", "Ga", "Ga", "Ga", "Ga", "Ga", "Ga", "N", "N", "N", "N", "N", "N", "N", "Ga", "Ga", "Ga", "Ga", "Ga", "Ga", "Ga", "N", "N", "N", "N", "N", "N", "N", "Ga", "Ga", "Ga", "Ga", "Ga", "Ga", "Ga", "N", "N", "N", "N", "N", "N", "N", "Ga", "Ga", "Ga", "Ga", "Ga", "Ga", "Ga", "N", "N", "N", "N", "N", "N", "N", "Zr", "Zr", "Co", "Co", "Co", "Zr", "Zr", "Zr", "Co", "Co", "Co", "Co", "Co", "Co", "Co", "Co", "Co", "Zr", "Zr", "Zr", "Co", "Co", "Co", "Zr", "Zr", "Zr", "Co", "Co", "Co", "Co", "Co", "Co", "Co", "Co", "Co", "Zr", "Zr", "Zr", "Co", "Co", "Co", "Zr", "Zr", "Zr"], "cartesian_positions_angstrom": [[-3.465, 2.396, -14.15], [-5.132, 4.202, -14.157], [-1.97, 6.976, -14.204], [0.471, 0.989, -14.172], [-0.324, 5.207, -14.158], [4.453, 6.063, -14.151], [1.184, 3.292, -14.035], [2.077, 5.646, -14.167], [-2.688, 4.715, -14.092], [0.494, 7.4, -12.804], [3.42, 3.7, -12.968], [-1.002, 3.226, -12.334], [-3.721, 3.783, -12.191], [5.77, 5.571, -12.252], [1.09, 4.919, -12.06], [3.27, 6.564, -11.629], [-2.075, 5.934, -11.368], [-4.674, 2.685, -10.942], [-0.835, 7.652, -11.004], [1.393, 1.482, -11.181], [-0.918, 1.475, -11.027], [-0.299, 4.825, -10.726], [0.604, 6.662, -9.799], [2.962, 3.957, -10.234], [-3.636, 3.878, -9.485], [-3.222, 5.954, -9.535], [3.098, 5.846, -9.462], [1.521, 2.655, -9.404], [-1.332, 1.028, -9.157], [-0.065, 3.87, -9.02], [-1.806, 2.996, -8.928], [0.412, 5.37, -7.809], [-2.588, 6.594, -7.832], [6.204, 5.676, -7.774], [-4.655, 3.071, -7.688], [-6.37, 4.321, -7.758], [2.395, 5.48, -7.713], [-2.748, 2.544, -7.319], [-4.82, 2.798, -5.512], [-3.164, 5.584, -5.576], [-1.596, 2.748, -5.345], [0.036, 5.504, -5.702], [-0.038, 0.026, -5.602], [1.595, 2.731, -5.602], [3.193, 5.506, -5.449], [-6.421, 3.647, -4.881], [3.177, 3.655, -4.867], [-3.238, 3.754, -4.849], [-1.522, 6.46, -4.954], [-1.589, 0.875, -4.827], [0.014, 3.698, -4.922], [1.571, 6.467, -4.919], [-6.377, 3.682, -2.917], [3.188, 3.682, -2.917], [-3.188, 3.682, -2.917], [-1.594, 6.443, -2.917], [-1.594, 0.92, -2.917], [0.0, 3.682, -2.917], [1.594, 6.443, -2.917], [-4.783, 2.761, -2.277], [-3.188, 5.522, -2.277], [-1.594, 2.761, -2.277], [0.0, 5.522, -2.277], [0.0, 0.0, -2.277], [1.594, 2.761, -2.277], [3.188, 5.522, -2.277], [-4.783, 2.761, -0.32], [-3.188, 5.522, -0.32], [-1.594, 2.761, -0.32], [0.0, 5.522, -0.32], [0.0, 0.0, -0.32], [1.594, 2.761, -0.32], [3.188, 5.522, -0.32], [-6.377, 3.682, 0.32], [3.188, 3.682, 0.32], [-3.188, 3.682, 0.32], [-1.594, 6.443, 0.32], [-1.594, 0.92, 0.32], [0.0, 3.682, 0.32], [1.594, 6.443, 0.32], [-6.377, 3.682, 2.277], [3.188, 3.682, 2.277], [-3.188, 3.682, 2.277], [-1.594, 6.443, 2.277], [-1.594, 0.92, 2.277], [0.0, 3.682, 2.277], [1.594, 6.443, 2.277], [-4.783, 2.761, 2.917], [-3.188, 5.522, 2.917], [-1.594, 2.761, 2.917], [0.0, 5.522, 2.917], [0.0, 0.0, 2.917], [1.594, 2.761, 2.917], [3.188, 5.522, 2.917], [-4.781, 2.772, 4.86], [-3.195, 5.522, 4.86], [-1.599, 2.761, 4.867], [0.001, 5.526, 4.856], [0.001, 0.01, 4.867], [1.601, 2.76, 4.86], [3.195, 5.522, 4.867], [-6.372, 3.684, 5.525], [3.187, 3.68, 5.525], [-3.191, 3.688, 5.525], [-1.599, 6.443, 5.494], [-1.594, 0.923, 5.528], [0.005, 3.681, 5.494], [1.595, 6.451, 5.494], [-1.624, 6.449, 7.42], [0.014, 3.659, 7.42], [1.611, 6.472, 7.42], [3.176, 3.676, 7.473], [-6.362, 3.68, 7.474], [-3.191, 3.701, 7.474], [-1.594, 0.925, 7.483], [-0.001, 5.526, 8.028], [3.16, 5.523, 8.091], [-1.583, 2.79, 8.092], [-1.578, 8.265, 8.092], [1.58, 2.758, 8.143], [-4.77, 2.757, 8.144], [-3.188, 5.542, 8.143], [-0.001, 5.527, 9.887], [3.146, 5.523, 10.022], [-1.574, 2.808, 10.022], [-1.567, 8.253, 10.023], [1.573, 2.747, 10.109], [-3.193, 5.557, 10.108], [-4.753, 2.756, 10.111], [-1.594, 0.926, 10.483], [-3.171, 3.709, 10.717], [3.162, 3.69, 10.718], [-6.365, 3.661, 10.719], [1.572, 6.426, 10.811], [-0.004, 3.718, 10.812], [-1.564, 6.438, 10.815], [0.005, 5.528, 12.511], [-1.594, 0.926, 12.588], [-2.289, 6.623, 12.75], [0.19, 3.002, 12.755], [2.093, 6.952, 12.756], [2.845, 3.982, 12.836], [-2.758, 3.839, 12.834], [-6.458, 3.246, 12.837], [-3.696, 5.534, 14.556], [-4.518, 3.203, 14.556], [1.839, 2.322, 14.562], [-0.496, 1.873, 14.735], [5.052, 5.023, 14.734], [-2.963, 1.406, 14.738], [1.067, 6.465, 14.766], [0.271, 4.136, 14.768], [-1.342, 5.993, 14.76], [-6.909, 2.771, 15.972], [2.653, 4.614, 15.969], [-2.122, 3.69, 15.97], [-0.005, 5.536, 16.693], [-4.78, 4.607, 16.542], [-1.59, 0.924, 16.661], [0.528, 2.772, 17.111], [-4.253, 1.847, 17.106], [-2.656, 6.453, 17.094], [-0.267, 6.927, 18.608], [2.913, 3.242, 18.524], [-1.86, 2.307, 18.585], [1.34, 5.063, 18.585], [-3.442, 4.149, 18.533], [-0.268, 0.467, 18.6], [-1.081, 4.602, 18.595], [-5.858, 3.674, 18.53], [3.714, 5.533, 18.591], [0.49, 2.734, 20.091], [-4.209, 1.831, 20.084], [-2.661, 6.505, 20.058], [-6.904, 2.814, 20.567], [2.658, 4.594, 20.529], [-2.134, 3.663, 20.535], [-0.012, 5.531, 20.946], [-4.769, 4.62, 20.863], [-1.601, 0.917, 21.228]]}, "structure_relaxed_in_r2scan": {"lattice_angstrom": [[6.377, 5.523, 0.0], [-7.971, 2.761, 0.0], [-0.428, -1.934, 36.947]], "species": ["Co", "Co", "Co", "Co", "Co", "Co", "Co", "Co", "Co", "Zr", "Zr", "Zr", "Co", "Co", "Co", "Zr", "Zr", "N", "N", "Zr", "N", "N", "Zr", "Ga", "Zr", "N", "N", "N", "Ga", "Ga", "N", "N", "Ga", "N", "N", "Ga", "Ga", "Ga", "Ga", "Ga", "Ga", "Ga", "Ga", "Ga", "Ga", "N", "N", "N", "N", "N", "N", "N", "Ga", "Ga", "Ga", "Ga", "Ga", "Ga", "Ga", "N", "N", "N", "N", "N", "N", "N", "Ga", "Ga", "Ga", "Ga", "Ga", "Ga", "Ga", "N", "N", "N", "N", "N", "N", "N", "Ga", "Ga", "Ga", "Ga", "Ga", "Ga", "Ga", "N", "N", "N", "N", "N", "N", "N", "Ga", "Ga", "Ga", "Ga", "Ga", "Ga", "Ga", "N", "N", "N", "N", "N", "N", "N", "Ga", "Ga", "Ga", "Ga", "Ga", "Ga", "Ga", "N", "N", "N", "N", "N", "N", "N", "Ga", "Ga", "Ga", "Ga", "Ga", "Ga", "Ga", "N", "N", "N", "N", "N", "N", "N", "Zr", "Zr", "Co", "Co", "Co", "Zr", "Zr", "Zr", "Co", "Co", "Co", "Co", "Co", "Co", "Co", "Co", "Co", "Zr", "Zr", "Zr", "Co", "Co", "Co", "Zr", "Zr", "Zr", "Co", "Co", "Co", "Co", "Co", "Co", "Co", "Co", "Co", "Zr", "Zr", "Zr", "Co", "Co", "Co", "Zr", "Zr", "Zr"], "cartesian_positions_angstrom": [[-3.511, 2.395, -14.19], [-5.144, 4.19, -14.211], [-1.969, 6.996, -14.238], [0.456, 1.026, -14.172], [-0.349, 5.179, -14.195], [4.422, 6.081, -14.183], [1.164, 3.325, -14.142], [2.025, 5.631, -14.23], [-2.721, 4.708, -14.148], [0.503, 7.393, -12.774], [3.371, 3.688, -12.94], [-0.971, 3.227, -12.268], [-3.748, 3.798, -12.186], [5.786, 5.621, -12.241], [1.078, 4.909, -12.062], [3.29, 6.61, -11.555], [-2.063, 5.955, -11.344], [-4.674, 2.713, -10.879], [-0.848, 7.657, -10.955], [1.46, 1.463, -11.116], [-0.9, 1.504, -10.979], [-0.3, 4.828, -10.669], [0.59, 6.689, -9.753], [3.034, 3.942, -10.233], [-3.597, 3.894, -9.471], [-3.166, 5.959, -9.486], [3.105, 5.838, -9.428], [1.531, 2.68, -9.36], [-1.298, 1.034, -9.128], [-0.062, 3.87, -8.969], [-1.808, 2.984, -8.83], [0.43, 5.369, -7.76], [-2.625, 6.61, -7.797], [6.229, 5.664, -7.724], [-4.687, 3.064, -7.66], [-6.333, 4.314, -7.758], [2.397, 5.395, -7.707], [-2.832, 2.404, -7.32], [-4.816, 2.801, -5.534], [-3.162, 5.595, -5.569], [-1.616, 2.737, -5.347], [0.038, 5.505, -5.701], [-0.024, 0.027, -5.606], [1.598, 2.724, -5.591], [3.188, 5.504, -5.445], [-6.409, 3.649, -4.86], [3.174, 3.659, -4.849], [-3.23, 3.76, -4.846], [-1.52, 6.463, -4.925], [-1.584, 0.868, -4.82], [0.001, 3.685, -4.923], [1.572, 6.469, -4.9], [-6.377, 3.682, -2.917], [3.188, 3.682, -2.917], [-3.188, 3.682, -2.917], [-1.594, 6.443, -2.917], [-1.594, 0.92, -2.917], [0.0, 3.682, -2.917], [1.594, 6.443, -2.917], [-4.783, 2.761, -2.277], [-3.188, 5.522, -2.277], [-1.594, 2.761, -2.277], [0.0, 5.522, -2.277], [0.0, 0.0, -2.277], [1.594, 2.761, -2.277], [3.188, 5.522, -2.277], [-4.783, 2.761, -0.32], [-3.188, 5.522, -0.32], [-1.594, 2.761, -0.32], [0.0, 5.522, -0.32], [0.0, 0.0, -0.32], [1.594, 2.761, -0.32], [3.188, 5.522, -0.32], [-6.377, 3.682, 0.32], [3.188, 3.682, 0.32], [-3.188, 3.682, 0.32], [-1.594, 6.443, 0.32], [-1.594, 0.92, 0.32], [0.0, 3.682, 0.32], [1.594, 6.443, 0.32], [-6.377, 3.682, 2.277], [3.188, 3.682, 2.277], [-3.188, 3.682, 2.277], [-1.594, 6.443, 2.277], [-1.594, 0.92, 2.277], [0.0, 3.682, 2.277], [1.594, 6.443, 2.277], [-4.783, 2.761, 2.917], [-3.188, 5.522, 2.917], [-1.594, 2.761, 2.917], [0.0, 5.522, 2.917], [0.0, 0.0, 2.917], [1.594, 2.761, 2.917], [3.188, 5.522, 2.917], [-4.782, 2.769, 4.865], [-3.196, 5.521, 4.865], [-1.599, 2.758, 4.875], [-0.001, 5.523, 4.866], [-0.002, 0.007, 4.875], [1.599, 2.758, 4.866], [3.193, 5.522, 4.875], [-6.373, 3.683, 5.519], [3.186, 3.678, 5.52], [-3.192, 3.687, 5.519], [-1.602, 6.441, 5.495], [-1.595, 0.922, 5.527], [0.006, 3.679, 5.495], [1.594, 6.452, 5.495], [-1.625, 6.446, 7.434], [0.012, 3.658, 7.434], [1.609, 6.47, 7.435], [3.176, 3.672, 7.48], [-6.363, 3.679, 7.479], [-3.193, 3.699, 7.479], [-1.595, 0.922, 7.5], [-0.001, 5.525, 8.02], [3.162, 5.516, 8.083], [-1.59, 2.789, 8.085], [-1.576, 8.267, 8.085], [1.585, 2.753, 8.146], [-4.772, 2.763, 8.146], [-3.194, 5.535, 8.147], [-0.002, 5.526, 9.891], [3.132, 5.514, 10.039], [-1.576, 2.816, 10.042], [-1.562, 8.243, 10.042], [1.582, 2.744, 10.134], [-3.201, 5.54, 10.135], [-4.764, 2.768, 10.136], [-1.597, 0.923, 10.445], [-3.169, 3.697, 10.772], [3.164, 3.692, 10.762], [-6.378, 3.659, 10.769], [1.554, 6.427, 10.759], [0.001, 3.731, 10.761], [-1.556, 6.42, 10.764], [0.017, 5.525, 12.522], [-1.61, 0.916, 12.533], [-2.256, 6.697, 12.7], [0.113, 2.985, 12.705], [2.146, 6.912, 12.701], [2.854, 4.043, 12.909], [-2.687, 3.803, 12.919], [-6.54, 3.207, 12.916], [-3.694, 5.536, 14.606], [-4.518, 3.209, 14.601], [1.85, 2.315, 14.608], [-0.548, 1.883, 14.776], [5.101, 5.065, 14.774], [-2.943, 1.35, 14.773], [1.071, 6.44, 14.783], [0.261, 4.148, 14.79], [-1.315, 5.995, 14.787], [-6.866, 2.79, 16.062], [2.662, 4.555, 16.044], [-2.158, 3.704, 16.06], [0.005, 5.526, 16.746], [-4.776, 4.598, 16.658], [-1.592, 0.92, 16.744], [0.506, 2.767, 17.215], [-4.23, 1.816, 17.204], [-2.639, 6.472, 17.214], [-0.25, 6.908, 18.714], [2.919, 3.213, 18.663], [-1.859, 2.294, 18.729], [1.335, 5.044, 18.708], [-3.446, 4.144, 18.66], [-0.252, 0.462, 18.731], [-1.072, 4.604, 18.707], [-5.834, 3.67, 18.664], [3.723, 5.506, 18.731], [0.485, 2.718, 20.212], [-4.186, 1.796, 20.219], [-2.658, 6.502, 20.229], [-6.878, 2.765, 20.731], [2.652, 4.569, 20.729], [-2.147, 3.695, 20.718], [-0.004, 5.521, 21.194], [-4.768, 4.586, 21.104], [-1.587, 0.92, 21.484]]}}], "notes_on_the_results": {"notes": ["in its cell the two crystals have mixed, so the interface isn't abrupt: the barrier there is that of the mixed layer found, and not of the contact's own crystal and face, and the interface energy includes the heat of that reaction, as far as this thin cell and short search let it go", "the search could add or remove atoms at the chemical potentials given, as if from a reservoir, and the interface energy includes what that gained; had the two crystals been their only source, with pure elements left over, the same cells would give 1.60 J/m², or less if those elements reacted in turn", "the learned potential has no spin; in r²SCAN the moments were started parallel, and some may have turned over; no other start was tried, though another order may lie lower, and the real crystal may be antiferromagnetic or nonmagnetic"]}, "run_times": ["structure search with the learned potential PET-MAD (180 atoms): 761 s on 16 vCPUs (Intel Xeon).", "r²SCAN relaxation in our DFT code (180 atoms): 1,972 s on 16 vCPUs (Intel Xeon).", "r²SCAN single point in our DFT code (180 atoms): 2,432 s on 60 vCPUs (AMD EPYC).", "r²SCAN relaxation of the bulk contact, strained and unstrained, in our DFT code (6 atoms): 113 s on 4 vCPUs (AMD EPYC)."]}